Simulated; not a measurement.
{"formula": "Cs2CoPd3F12", "space_group": "P-1", "property": "effective masses", "method": {"name": "r²SCAN+U without spin–orbit coupling or phonons, as the bare bands' conductivity masses, averaged over each edge's carriers at 300 K", "program": "The DFT code and BoltzTraP2 26.3.1"}, "notes": ["A carrier's mass is the harmonic mean over directions.", "The distance to the next band is the least at one k-point, among the states within 0.1 eV of the edge.", "A density-of-states mass is that of one band with both spins which would hold as many carriers.", "The moments are held in their order, which a real crystal may have lost at 300 K. Another order, even of nearly the same energy, can halve or double a heavy mass.", "These masses can depend strongly on the U, and with the same U two codes differed by a quarter in one of our tests. Real carriers in such a crystal may hop as small polarons, which are left out.", "Coordinates of k are in the reciprocal axes of the conventional cell.", "The remaining notes are on the crystal's structure and ground state.", "The crystal's structure is within 0.1 Å of space group C2/m.", "r²SCAN+U can choose the wrong magnetic order, or give one to a crystal that really has none.", "With a U, an order of the d orbitals can distort a crystal far more than it really does."], "caution": "Some of these results are doubtful; see the notes after them.", "structure": {"cell": {"a": 7.335, "b": 7.494, "c": 7.534, "alpha": 63.75, "beta": 60.94, "gamma": 60.84}, "sites": [["Cs", "2i", 0.1074, 0.6267, 0.6264], ["Co", "1a", 0, 0, 0], ["Pd", "1d", 0.5, 0, 0], ["Pd", "1e", 0.5, 0.5, 0], ["Pd", "1f", 0.5, 0, 0.5], ["F", "2i", 0.1526, 0.0865, 0.0833], ["F", "2i", 0.1866, 0.6888, 0.0769], ["F", "2i", 0.1902, 0.0734, 0.6889], ["F", "2i", 0.4084, 0.9288, 0.338], ["F", "2i", 0.4116, 0.3248, 0.3245], ["F", "2i", 0.4123, 0.3395, 0.9242]], "relaxed_in": "r²SCAN+U (U = 2.3 eV on Co)", "starting_structure": "a calculated one from the Alexandria database"}, "values": {"electron_mass_mₑ": 5.2, "electron_masses_by_direction_mₑ": {"at 9° from c": 2.7, "at 11° from the normal to the ac plane": 5.9, "at 25° from the normal to the bc plane": 25}, "electron_density_of_states_mass_mₑ": 6.7, "effective_density_of_conduction_states_at_300_K_per_cm3": 4.4e+20, "conduction_bottom_at": "zone-boundary point k = (0, 0.5, 0.5)", "distance_to_the_next_conduction_band_of_its_spin_eV": 0.27, "distance_to_the_conduction_bottom_of_the_other_spin_eV": 0.0, "hole_mass_mₑ": 2.7, "hole_masses_by_direction_mₑ": {"along [01−1]": 0.96, "at 9° from the normal to the bc plane": 31, "at 9° from [011]": 36}, "hole_density_of_states_mass_mₑ": 5.9, "effective_density_of_valence_states_at_300_K_per_cm3": 3.6e+20, "valence_top_at": "zone-boundary point k = (0.5, 0, 0.5)", "distance_to_the_next_valence_band_of_its_spin_eV": 0.2, "distance_to_the_valence_top_of_the_other_spin_eV": 0.01}, "ground_state": {"method": "r²SCAN+U", "program": "dft", "energy_above_hull_meV_per_atom": 20, "magnetic_order": "ferrimagnetic"}, "notes_on_the_results": {"notes": ["HSE06 puts the valence top at zone-boundary point k = (0, 0.5, 0.5), so the holes' masses may differ from these.", "The gap of these bands, 0.75 eV, is well under HSE06's, 1.99, but HSE06 can overstate the gaps of such compounds, so either may be the nearer.", "The remaining notes are on the crystal's structure and ground state.", "The crystal's relaxation began in space group R-3m with 18 atoms in the primitive cell, and didn't keep that symmetry.", "The crystal has moments on Pd, which has no U, and in our tests on such compounds the gap in r²SCAN+U was typically a third of HSE06's."], "on_the_method": {"known_error": "We have no test on magnets or on bands as narrow as its electrons', whose masses depend strongly on the functional and the U, and whose real carriers often hop as small polarons."}}, "run_times": {"this_property": ["r²SCAN+U single point with band energies, 5 runs (18 atoms, 144 k-points, spin-polarised): from 68 s (bands at 264 k-points) to 1.8 min (bands at 320 k-points) on 16 vCPUs (Intel Xeon), summing to 7.2 min.", "BoltzTraP2, band interpolation and Boltzmann transport (18 atoms, 7 bands, 631 irreducible k-points): 7 s on 4 vCPUs (AMD EPYC).", "Together these used 1.9 vCPU-hours."]}}